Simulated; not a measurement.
{"formula": "Ce(HCO2)3", "space_group": "R3m", "property": "infrared spectrum", "method": {"name": "r²SCAN+U (U = 1 eV on Ce), from the harmonic vibrations at Γ and the Born charges, with those charges from Berry phases, and with the electronic permittivity in HSE06", "program": "dft", "known_error": "In our tests of r²SCAN on 200 measured infrared and Raman lines of 41 crystals, half of the frequencies were within 1.6% and nine in ten within 7%, soft ones worst, but no intensity was compared with a measurement; none of those tests was on a magnet."}, "notes": ["In our tests HSE06's electronic permittivity was 5% below the measured one in MnO, and 7 to 25% below PBEsol+U's in four oxides.", "By symmetry, the optical modes are 8A1 + 12E, seen in both Raman and infrared spectra; and 4A2, seen in neither.", "Only a few kinds of bond are examined in naming a mode's motion, so it may also stretch others.", "The magnetic order has less symmetry than the atoms, and the modes are averaged over its domains, so any splitting that it causes is left out.", "The lines are at their harmonic, transverse frequencies. Stability away from Γ wasn't calculated. Intensities are areas, averaged over directions and for a mole of the formula as it's written. A relative one has the largest as 100, and is null where symmetry forbids the line. Brackets give the direction of the field that is absorbed. Only the main shares of the kinetic energy are given.", "Harmonic stretches of bonds to H lie several per cent above the real ones.", "The remaining notes are on the crystal's structure and ground state.", "In our tests on UO₂, CeO₂ and CeF₃, the gap in r²SCAN+U was about 1 to 3 eV too narrow (against the measured gaps in Chen and Kaltsoyannis, J. Phys. Chem. C 126, 11426, 2022; Lukens et al., Chemical Science, 2023; and Itoh et al., Journal of Luminescence, 2009).", "r²SCAN+U can choose the wrong magnetic order, or give one to a crystal that really has none."], "caution": "The crystal's structure or ground state is in some doubt; see the notes after the results.", "structure": {"cell": {"a": 10.676, "c": 4.128}, "sites": [["Ce", "3a", 0, 0, 0], ["H", "9b", 0.1617, 0.8383, 0.461], ["C", "9b", 0.1804, 0.8196, 0.2085], ["O", "9b", 0.1345, 0.8655, 0.9859], ["O", "9b", 0.2482, 0.7518, 0.1637]], "relaxed_in": "r²SCAN+U (U = 1 eV on Ce)", "starting_structure": "a measured one from the Crystallography Open Database"}, "values": {"infrared_active_lines": 20, "strongest_line_cm-1": 1591, "its_intensity_km_per_mol": 4396, "total_intensity_km_per_mol": 7769, "highest_polar_longitudinal_frequency_cm-1": 3028, "lines": [{"frequency_cm-1": 120, "symmetry": "A2", "relative_intensity": null, "raman_active": false, "kinetic_energy": "O 89%", "motion": "turns HCO₂ groups"}, {"frequency_cm-1": 120, "symmetry": "E (⊥ c)", "relative_intensity": 1, "raman_active": true, "kinetic_energy": "O 60%, C 22%, Ce 15%", "motion": "shifts HCO₂ groups"}, {"frequency_cm-1": 152, "symmetry": "A1 (∥ c)", "relative_intensity": 5, "raman_active": true, "kinetic_energy": "Ce 46%, O 37%"}, {"frequency_cm-1": 157, "symmetry": "E (⊥ c)", "relative_intensity": 0, "raman_active": true, "kinetic_energy": "O 43%, C 33%, H 20%", "motion": "turns HCO₂ groups"}, {"frequency_cm-1": 177, "symmetry": "E (⊥ c)", "relative_intensity": 0, "raman_active": true, "kinetic_energy": "O 68%, C 21%"}, {"frequency_cm-1": 196, "symmetry": "A2", "relative_intensity": null, "raman_active": false, "kinetic_energy": "O 74%, C 24%", "motion": "shifts HCO₂ groups"}, {"frequency_cm-1": 219, "symmetry": "E (⊥ c)", "relative_intensity": 21, "raman_active": true, "kinetic_energy": "O 52%, Ce 24%", "motion": "stretches Ce–O"}, {"frequency_cm-1": 240, "symmetry": "A1 (∥ c)", "relative_intensity": 0, "raman_active": true, "kinetic_energy": "O 86%", "motion": "shifts HCO₂ groups"}, {"frequency_cm-1": 244, "symmetry": "E (⊥ c)", "relative_intensity": 0, "raman_active": true, "kinetic_energy": "O 83%", "motion": "turns HCO₂ groups"}, {"frequency_cm-1": 268, "symmetry": "A1 (∥ c)", "relative_intensity": 1, "raman_active": true, "kinetic_energy": "O 75%, C 17%", "motion": "turns HCO₂ groups"}, {"frequency_cm-1": 271, "symmetry": "A2", "relative_intensity": null, "raman_active": false, "kinetic_energy": "H 36%, O 33%, C 31%", "motion": "turns HCO₂ groups"}, {"frequency_cm-1": 271, "symmetry": "E (⊥ c)", "relative_intensity": 0, "raman_active": true, "kinetic_energy": "O 87%", "motion": "turns HCO₂ groups"}, {"frequency_cm-1": 779, "symmetry": "A1 (∥ c)", "relative_intensity": 5, "raman_active": true, "kinetic_energy": "O 73%, C 25%", "motion": "bends HCO₂ groups"}, {"frequency_cm-1": 779, "symmetry": "E (⊥ c)", "relative_intensity": 0, "raman_active": true, "kinetic_energy": "O 75%, C 23%", "motion": "bends HCO₂ groups"}, {"frequency_cm-1": 1089, "symmetry": "A2", "relative_intensity": null, "raman_active": false, "kinetic_energy": "H 59%, C 36%", "motion": "bends HCO₂ groups"}, {"frequency_cm-1": 1099, "symmetry": "E (⊥ c)", "relative_intensity": 0, "raman_active": true, "kinetic_energy": "H 60%, C 35%", "motion": "bends HCO₂ groups"}, {"frequency_cm-1": 1377, "symmetry": "E (⊥ c)", "relative_intensity": 5, "raman_active": true, "kinetic_energy": "O 55%, C 41%", "motion": "stretches C–O symmetrically"}, {"frequency_cm-1": 1380, "symmetry": "A1 (∥ c)", "relative_intensity": 7, "raman_active": true, "kinetic_energy": "O 56%, C 38%", "motion": "stretches C–O symmetrically"}, {"frequency_cm-1": 1426, "symmetry": "A1 (∥ c)", "relative_intensity": 5, "raman_active": true, "kinetic_energy": "H 68%, O 22%", "motion": "bends HCO₂ groups"}, {"frequency_cm-1": 1445, "symmetry": "E (⊥ c)", "relative_intensity": 17, "raman_active": true, "kinetic_energy": "H 81%, O 15%", "motion": "bends HCO₂ groups"}, {"frequency_cm-1": 1591, "symmetry": "E (⊥ c)", "relative_intensity": 100, "raman_active": true, "kinetic_energy": "C 67%, O 20%", "motion": "stretches C–O antisymmetrically"}, {"frequency_cm-1": 1592, "symmetry": "A1 (∥ c)", "relative_intensity": 8, "raman_active": true, "kinetic_energy": "C 61%, H 23%, O 16%", "motion": "stretches C–O antisymmetrically"}, {"frequency_cm-1": 3027, "symmetry": "A1 (∥ c)", "relative_intensity": 0, "raman_active": true, "kinetic_energy": "H 92%", "motion": "stretches C–H"}, {"frequency_cm-1": 3028, "symmetry": "E (⊥ c)", "relative_intensity": 0, "raman_active": true, "kinetic_energy": "H 92%", "motion": "stretches C–H"}]}, "ground_state": {"method": "r²SCAN+U", "program": "dft", "energy_above_hull_meV_per_atom": 121, "magnetic_order": "ferromagnetic", "kind_of_order_is_decided_in_this_method": false}, "notes_on_the_results": {"notes": ["The Born charges, as means over directions and each element's atoms, are 4.38 for Ce, 0.10 for H, 1.62 for C and −1.59 for O. A line's dipole needn't follow from the mean Born charges, since their principal values run from 0.32 to 3.56 for C and from −2.98 to −0.59 for O.", "The remaining notes are on the crystal's structure and ground state.", "The magnetic order is undecided, since the lowest states are too close to rank with confidence.", "The gap depends on the order: in r²SCAN+U and on the same k-points, another state, with opposed spins and no net moment, has a gap that is 0.07 eV wider."]}, "run_times": {"this_property": ["r²SCAN+U finite-difference Γ-point phonons with their ground state (13 atoms, 112 k-points, spin-polarised): 8.0 min on 16 vCPUs (AMD EPYC).", "r²SCAN+U single point with Berry-phase polarisation, 27 runs (13 atoms, 7×7×7 k-mesh, spin-polarised): 51 s to 3.6 min each on 16 vCPUs, summing to 42 min.", "HSE06 single point (13 atoms, 54 k-points, spin-polarised): 2.4 min on 16 vCPUs (Intel Xeon).", "HSE06 DFPT permittivity and Born charges with their ground state (13 atoms, 54 k-points, spin-polarised): 6.1 min on 16 vCPUs (AMD EPYC).", "Together these used 16 vCPU-hours."]}}